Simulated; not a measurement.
{"formula": "Pd3Sn", "space_group": "Pm-3m", "property": "core-level shift in X-ray photoemission", "of": {"line": "Sn 3d", "reference": "white tin, in space group 141"}, "method": {"name": "r²SCAN without spin–orbit coupling, with a core electron lifted to the Fermi level on one atom in a supercell of 32 atoms, and the valence electrons relaxed (ΔSCF). Our own script subtracts the reference crystal's result", "program": "VASP 6.6.1", "known_error": "In our tests on 43 lines of metals it missed the measured shifts by 0.3 eV on average, and Pd's and Pt's in intermetallics were about 0.6 too high."}, "notes": ["A positive shift is a higher binding energy than the reference's. The initial-state part is from the level's depth in the ground state, and the screening part is positive where the hole is screened less well than in the reference. Satellites, vibrations and surfaces are left out.", "The level's depth is from the crystal's own cell, and the screening part from two runs of the supercell with the same settings, with the hole and without. There the hole's atom is a species of its own, and the others may have softer PAW files.", "The reference was calculated at its measured structure."], "caution": "Some of these results are doubtful; see the notes after them.", "structure": {"cell": {"a": 4.002}, "sites": [["Pd", "3c", 0, 0.5, 0.5], ["Sn", "1a", 0, 0, 0]], "relaxed_in": "r²SCAN", "starting_structure": "a measured one from the Crystallography Open Database"}, "values": {"binding_energy_from_the_fermi_level_eV": 485.16, "binding_energy_shift_eV": 0.26, "initial_state_part_eV": -0.13, "screening_part_eV": 0.39, "counted_from": "the Fermi level", "reference_counted_from": "the Fermi level"}, "ground_state": {"method": "r²SCAN", "program": "our DFT code", "energy_above_hull_meV_per_atom": 0, "magnetic_order": "none"}, "notes_on_the_results": {"notes": ["The supercell has few carriers with which to screen the hole, and its Fermi level rises by 0.3 eV, so the energy may be too high by up to that much.", "The remaining notes are on the crystal's structure and ground state.", "Learned potentials relaxed some other structures of this formula and put them higher, and DFT didn't calculate them, so one may still be lower.", "Spin–orbit coupling takes the ground state's density of states at the Fermi level from 0.21 to 0.16 per eV per atom."]}, "run_times": {"this_property": ["VASP, r²SCAN ground state with its core levels, 2 runs: 51 s (2 atoms, 4,320 k-points) and 75 s (4 atoms, 3,456 k-points) on 16 vCPUs.", "VASP, r²SCAN ΔSCF core-level binding energy from a ground state and a core-hole run, 2 runs (32 atoms): 2.8 min (3×3×3 k-mesh) and 2.8 min (54 k-points) on 16 vCPUs (AMD EPYC).", "Together these used 2.1 vCPU-hours.", "Its runs, timed or not, include those on its reference."]}}